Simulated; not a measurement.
{"formula": "Hf3Ni2Pd2As4", "space_group": "Pm", "property": "relaxed structure and formation energy", "method": {"name": "r²SCAN", "program": "dft", "known_error": "On compounds other than oxides and halides in our tests, it missed measured formation enthalpies by 0.06 eV per atom and volumes by 1.6% on average. Its competing phases and elements may have used any of our builds. Put on one zero, their energies agreed within 0.13 meV per atom in nine of ten, but about one magnetic run in fifty ended in another state."}, "notes": ["A learned potential took the relaxation's first steps, and DFT finished it. No distortion of lower symmetry was looked for, except any that an order of spins or orbitals brings, so the crystal may be unstable against one.", "The values with spin–orbit coupling rest on a further run, with no atom moved. All the others leave it out.", "The hull is built from a list of measured and predicted phases of these elements, in the same method. Most of those were relaxed by a learned potential and then loosely by DFT, which in a few left the potential's cell as it was.", "In our tests the cohesive energies of 22 transition metals missed by 0.4 eV per atom on average, and a compound carries its elements' errors in proportion.", "The states at the Fermi level are averaged over about 0.1 eV.", "A label such as Hf1 counts that element's sites, in the structure's order.", "Our list of phases has no other structure of this formula, so none was compared."], "values": {"formation_energy_eV_per_atom": -0.813, "energy_above_hull_meV_per_atom": 14, "cohesive_energy_eV_per_atom": 5.18, "band_gap_eV": 0.0, "states_at_fermi_level_per_eV_per_atom": 0.1, "unenhanced_sommerfeld_coefficient_mJ_per_K2_per_mol_of_atoms": 0.23, "density_g_per_cm3": 10.45, "volume_Å3_per_atom": 16.84, "magnetic_order": "none", "formation_energy_with_spin_orbit_eV_per_atom": -0.811, "band_gap_with_spin_orbit_eV": 0.0, "states_at_fermi_level_with_spin_orbit_per_eV_per_atom": 0.1, "dimensions_of_bonding": 3, "is_polar": true, "nearest_neighbours_Å": {"Ni–As": 2.34, "Pd–As": 2.51, "Hf–As": 2.64}, "neighbours": {"Hf1": "5 As (2 at 2.64, 1 at 2.66 and 2 at 2.80 Å), 3 Ni (1 at 2.89 and 2 at 2.95 Å), 3 Pd (2 at 2.93 and 1 at 3.24 Å) and 2 Hf at 3.35 and 3.41 Å [1 more As at 3.62 Å]", "Hf2": "5 As (1 at 2.73, 2 at 2.76 and 2 at 2.77 Å), 3 Pd (1 at 2.95 and 2 at 2.98 Å), 3 Ni (2 at 2.98 and 1 at 3.04 Å) and 4 Hf (1 at 3.35, 2 at 3.38 and 1 at 3.41 Å)", "Hf3": "5 As (1 at 2.73, 2 at 2.77 and 2 at 2.83 Å), 3 Pd (2 at 2.87 and 1 at 2.90 Å), 3 Ni (2 at 3.03 and 1 at 3.05 Å) and 2 Hf at 3.38 Å", "Ni1": "4 As (2 at 2.34, 1 at 2.35 and 1 at 2.44 Å), 2 Ni at 2.81 Å and 4 Hf (1 at 2.89, 2 at 3.03 and 1 at 3.04 Å) [NiAs₄ tetrahedron, angles 91 to 118°]", "Ni2": "4 As (2 at 2.37, 1 at 2.43 and 1 at 2.46 Å), 2 Ni at 2.81 Å and 5 Hf (2 at 2.95, 2 at 2.98 and 1 at 3.05 Å) [NiAs₄ tetrahedron, angles 97 to 118°]", "Pd1": "4 As (1 at 2.51, 2 at 2.58 and 1 at 2.78 Å), 2 Pd at 2.80 Å and 4 Hf (2 at 2.87, 1 at 2.95 and 1 at 3.24 Å) [PdAs₄ tetrahedron, uneven bonds, angles 96 to 116°]", "Pd2": "4 As (1 at 2.55, 2 at 2.62 and 1 at 2.70 Å), 2 Pd at 2.80 Å and 5 Hf (1 at 2.90, 2 at 2.93 and 2 at 2.98 Å) [PdAs₄ tetrahedron, angles 94 to 118°]", "As1": "3 Ni (2 at 2.37 and 1 at 2.44 Å), 1 Pd at 2.51 Å and 3 Hf (1 at 2.73 and 2 at 2.77 Å)", "As2": "1 Ni at 2.35 Å, 3 Pd (2 at 2.62 and 1 at 2.78 Å) and 3 Hf (1 at 2.66 and 2 at 2.83 Å)", "As3": "1 Ni at 2.43 Å, 3 Pd (2 at 2.58 and 1 at 2.70 Å) and 4 Hf (2 at 2.64 and 2 at 2.76 Å)", "As4": "3 Ni (2 at 2.34 and 1 at 2.46 Å), 1 Pd at 2.55 Å and 5 Hf (1 at 2.73, 2 at 2.77 and 2 at 2.80 Å)"}, "lowest_mixture_of_other_formulas": [{"formula": "Hf3Ni3As4", "space_group": "I-43d", "share_of_atoms": 0.598, "formation_energy_eV_per_atom": -0.851, "structure_is_from": "Alexandria"}, {"formula": "Hf3Pd4As4", "space_group": "Pm", "share_of_atoms": 0.289, "formation_energy_eV_per_atom": -0.847, "structure_is_from": "OQMD"}, {"formula": "HfPd5As", "space_group": "P4/mmm", "share_of_atoms": 0.101, "formation_energy_eV_per_atom": -0.684, "structure_is_from": "Alexandria"}, {"formula": "NiPd2As2", "space_group": "Ibam", "share_of_atoms": 0.012, "formation_energy_eV_per_atom": -0.381, "structure_is_by_analogy": true}], "energy_above_that_mixture_meV_per_atom": 14}, "structure": {"cell": {"a": 6.454, "b": 3.829, "c": 7.498, "beta": 91.56}, "sites": [["Hf", "1a", 0, 0, 0], ["Hf", "1a", 0.4993, 0, 0.1359], ["Hf", "1b", 0.5643, 0.5, 0.5041], ["Ni", "1a", 0.8899, 0, 0.3706], ["Ni", "1b", 0.1791, 0.5, 0.26], ["Pd", "1a", 0.4017, 0, 0.7495], ["Pd", "1b", 0.6826, 0.5, 0.8799], ["As", "1a", 0.2632, 0, 0.4328], ["As", "1a", 0.8218, 0, 0.6765], ["As", "1b", 0.274, 0.5, 0.9489], ["As", "1b", 0.801, 0.5, 0.2072]], "relaxed_in": "r²SCAN", "before_relaxation": {"source": "a calculated one from the Open Quantum Materials Database", "space_group": "Pm", "cell": {"a": 6.465, "b": 3.853, "c": 7.552, "beta": 91.41}, "sites": [["Hf", "1a", 0, 0, 0], ["Hf", "1a", 0.4989, 0, 0.1336], ["Hf", "1b", 0.5639, 0.5, 0.5028], ["Ni", "1a", 0.889, 0, 0.37], ["Ni", "1b", 0.1801, 0.5, 0.257], ["Pd", "1a", 0.3995, 0, 0.7467], ["Pd", "1b", 0.6817, 0.5, 0.8775], ["As", "1a", 0.2639, 0, 0.4305], ["As", "1a", 0.8242, 0, 0.6763], ["As", "1b", 0.2738, 0.5, 0.9455], ["As", "1b", 0.7996, 0.5, 0.2051]]}}, "notes_on_the_results": {"notes": ["Through its 5 As, Hf1 shares edges with 4 Hf, 3 Ni and 3 Pd, and corners with 8 Hf (Hf–As–Hf 131 to 141°), 3 Ni and 5 Pd. Through its 5 As, Hf2 shares edges with 6 Hf, 3 Ni and 3 Pd, and corners with 4 Hf (Hf–As–Hf 134 to 141°), 5 Ni and 3 Pd. Through its 5 As, Hf3 shares edges with 4 Hf, 3 Ni and 3 Pd, and corners with 4 Hf (Hf–As–Hf 131 to 137°), 5 Ni and 3 Pd. Through its 4 As, Ni1 shares edges with 4 Hf and 2 Ni, and corners with 8 Hf, 2 Ni (Ni–As–Ni 110°) and 6 Pd. Through its 4 As, Ni2 shares edges with 5 Hf and 2 Ni, and corners with 5 Hf, 2 Ni (Ni–As–Ni 108°) and 6 Pd. Through its 4 As, Pd1 shares edges with 4 Hf and 2 Pd, and corners with 6 Hf, 6 Ni and 2 Pd (Pd–As–Pd 96°). Through its 4 As, Pd2 shares edges with 5 Hf and 2 Pd, and corners with 5 Hf, 6 Ni and 2 Pd (Pd–As–Pd 94°).", "The formation energy is relative to hcp Hf, ferromagnetic fcc Ni, fcc Pd (ferromagnetic in r²SCAN, unlike the real metal; the moments lower that metal by about 10 meV per Pd atom) and black As (not its usual form).", "No lower state came from starting with parallel spins.", "It has no gap, as the valence and conduction bands overlap, by at least 0.32 eV.", "With spin–orbit coupling it has no gap, as the valence and conduction bands overlap by at least 0.31 eV. Without it there is none, as they overlap by at least 0.32 eV. The two overlaps come from different k-points, so a change in them needn't all be the coupling's."]}, "run_times": {"relaxation_and_ground_state": ["The learned potential PET-OMat, first guess at the structure, which DFT may not use (11 atoms): 7 s on 4 vCPUs (Intel Xeon).", "r²SCAN single point, 2 runs (11 atoms): 45 s (192 k-points, light settings) and 59 s (54 k-points, spin-polarised) on 4 vCPUs (Intel Xeon).", "r²SCAN single point, 3 runs (11 atoms): from 20 s to 32 s (both of those: 192 k-points, spin-polarised, light settings) on 16 vCPUs (Intel Xeon), summing to 83 s.", "r²SCAN relaxation (11 atoms, 210 k-points, 6 steps): 32 s on 16 vCPUs (Intel Xeon).", "r²SCAN single point with band energies, 3 runs (11 atoms, 240 k-points): from 25 s (bands at 25 k-points) to 2.5 min (bands at 1,109 k-points) on 16 vCPUs (Intel Xeon), summing to 3.9 min.", "r²SCAN single point with band energies (11 atoms, 240 k-points, bands at 19 k-points): 73 s on 4 vCPUs (Intel Xeon).", "r²SCAN single point with density of states (11 atoms, 96 k-points, 768-point k-mesh for the density of states): 25 s on 16 vCPUs (Intel Xeon).", "r²SCAN+SOC single point with density of states (11 atoms, 96 k-points, 768-point k-mesh for the density of states): 2.0 min on 16 vCPUs (Intel Xeon).", "r²SCAN+SOC single point with band energies (11 atoms, 96 k-points, bands at 15 k-points): 27 s on 16 vCPUs (Intel Xeon).", "Together these used 2.5 vCPU-hours."]}}